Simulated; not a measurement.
{"formula": "Ga3Sn5", "space_group": "Cmmm", "property": "plasma frequency and Fermi velocity", "method": {"name": "r²SCAN", "program": "The DFT code and BoltzTraP2 26.3.1", "known_error": "In our tests on 28 metals, its plasma frequencies missed the measured ones by 13% in the median and were mostly too high, most of all in the magnets Fe and FeSn, at 1.7 and 2.6 times the measured."}, "notes": ["The sums over the Fermi surface are at 300 K, without spin–orbit coupling. The plasma frequency is Drude's, unscreened. All electrons are taken to have one mean free path λ, which isn't calculated. Correlations that make electrons heavier are left out.", "The remaining notes are on the crystal's structure and ground state.", "r²SCAN puts grey tin, the reference for Sn, about 0.1 eV per atom too far below white tin, the metal (against the real difference in Mehl et al., arXiv:2010.07168). So a metal's formation energy can be about 0.1 eV too high for each Sn atom, as our fit to measured intermetallics also finds, with a wide scatter. That changes its energy above the hull only where elemental Sn is a competing phase."], "caution": "Some of these results are doubtful; see the notes after them.", "structure": {"cell": {"a": 8.979, "b": 10.255, "c": 4.198}, "sites": [["Ga", "2a", 0, 0, 0], ["Ga", "4j", 0, 0.2492, 0.5], ["Sn", "2b", 0.5, 0, 0], ["Sn", "4e", 0.25, 0.25, 0], ["Sn", "4h", 0.2275, 0, 0.5]], "relaxed_in": "r²SCAN", "starting_structure": "a calculated one from the Open Quantum Materials Database"}, "values": {"plasma_frequency_eV": 9.69, "rms_fermi_velocity_1e5_m_per_s": 13.5, "resistivity_times_mean_free_path_1e-16_ohm_m2": 7.46, "lowest_plasma_frequency_eV": 9.35, "highest_plasma_frequency_eV": 10.03, "resistivity_times_mean_free_path_along_best_axis_1e-16_ohm_m2": 7.06, "resistivity_times_mean_free_path_along_worst_axis_1e-16_ohm_m2": 7.83}, "ground_state": {"method": "r²SCAN", "program": "dft", "energy_above_hull_meV_per_atom": 227, "magnetic_order": "none"}, "notes_on_the_results": {"notes": ["The plasma frequency is 10.03 eV along a, 9.69 along c and 9.35 along b, with a root mean square of 9.69. On their own k-mesh, these sums have 0.47 states per eV and atom at the Fermi level.", "The resistivity times λ is 7.06 × 10⁻¹⁶ Ω m² along a, 7.53 along c and 7.83 along b, with a harmonic mean of 7.46.", "A check of the slopes at some points suggests that the interpolation makes the plasma frequency about 3% too low."]}, "run_times": {"this_property": ["r²SCAN single point with band energies (8 atoms, 252 k-points, bands at 74 k-points): 13 s on 4 vCPUs (Intel Xeon).", "r²SCAN single point with band energies, 15 runs (8 atoms, 252 k-points): from 7 s (bands at 320 k-points) to 52 s (bands at 1,793 k-points) on 16 vCPUs, summing to 7.1 min.", "BoltzTraP2, band interpolation and Boltzmann transport, 4 runs (8 atoms): from 11 s (8 bands, 74 irreducible k-points) to 16 s (9 bands, 1,233 irreducible k-points) on 4 vCPUs (AMD EPYC), summing to 52 s.", "BoltzTraP2, band interpolation and Boltzmann transport, 2 runs (8 atoms, 9 bands): 37 s (3,312 irreducible k-points) and 4.1 min (8,963 irreducible k-points) on 32 vCPUs.", "Together these used 4.5 vCPU-hours."]}}